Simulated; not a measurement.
{"formula": "Li4CeY3Se8", "space_group": "R-3m", "property": "band gap", "method": {"name": "HSE06, without phonons or spin–orbit coupling", "program": "dft", "known_error": "We have no test on such magnets, and in our tests on 44 magnetic insulators of 3d metals HSE06 missed the measured gap by 0.7 eV on average."}, "notes": ["The remaining notes are on the crystal's structure and ground state.", "r²SCAN leaves the 4f electron of trivalent Ce at the Fermi level, which can make an insulator a metal. A partly filled 4f shell has several states in r²SCAN, and a calculation can end in one that is up to 0.1 eV per atom above the lowest.", "r²SCAN can choose the wrong magnetic order, or give one to a crystal that really has none."], "caution": "The crystal's structure or ground state is in some doubt; see the notes after the results.", "structure": {"cell": {"a": 8.22, "c": 19.497}, "sites": [["Li", "3a", 0, 0, 0], ["Li", "9e", 0.5, 0, 0], ["Ce", "3b", 0, 0, 0.5], ["Y", "9d", 0.5, 0, 0.5], ["Se", "6c", 0, 0, 0.2502], ["Se", "18h", 0.1624, 0.8376, 0.082]], "relaxed_in": "r²SCAN", "starting_structure": "a calculated one from the Alexandria database"}, "values": {"band_gap_eV": 2.41, "gap_type": null, "least_direct_gap_eV": null}, "ground_state": {"method": "r²SCAN", "program": "dft", "energy_above_hull_meV_per_atom": 4, "band_gap_eV": 0.68, "magnetic_order": "antiferromagnetic", "kind_of_order_is_decided_in_this_method": false}, "notes_on_the_results": {"notes": ["Whether the gap is direct is left open, since the calculated cell, of 32 atoms, is nearly 8 copies of a smaller one, whose bands it folds together.", "The remaining notes are on the crystal's structure and ground state.", "The magnetic order is undecided, since the states that were compared may fill their orbitals differently."]}, "run_times": {"this_property": ["HSE06 single point with band energies (32 atoms, 15 k-points, bands at 6 k-points, spin-polarised): 17 min on 32 vCPUs (Intel Xeon)."]}}